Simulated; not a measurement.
{"formula": "KNdW2O8", "space_group": "C2/m", "property": "refractive index and optical absorption", "method": {"name": "r²SCAN by independent particles, moved to HSE06's gap, without excitons, local fields, phonons or spin–orbit coupling", "program": "our DFT code"}, "notes": ["If p, d or f levels of W form a band edge, spin–orbit coupling mixes them, which can brighten a weak or forbidden transition, though not one that parity forbids, and can shrink the spread between polarisations. The 4f electrons of Nd are held in the core, so every transition from or to them is missing, and the real crystal can absorb light below these onsets.", "The onsets share the error of HSE06's gap. In our tests on 35 oxides of early transition metals to which it gave over 4 eV, HSE06's gap was always wider than the measured one, mostly an edge of absorption, by 1.0 eV on average.", "Coordinates of k are in the reciprocal axes of the conventional cell.", "The remaining notes are on the crystal's structure and ground state.", "Nd is calculated as trivalent, with its 4f electrons held in the core, so their moment and levels are left out. Its PAW file is pslibrary's, regenerated with an added f projector that was set by agreement with VASP.", "The gap in r²SCAN is usually too narrow, but the 4f levels that are left out, above all Pr's and Tb's, can really lie inside a wide gap, and make the real one narrower still.", "The ground state's values with spin–orbit coupling are our DFT code's without it, plus the changes that VASP finds in r²SCAN, since our DFT code can't add it with our PAW files that hold 4f electrons in the core."], "caution": "Some of these results are doubtful; see the notes after them.", "values": {"refractive_index_at_long_wavelengths": 2.02, "electronic_permittivity": 4.1, "refractive_index_at_589_nm": 2.07, "refractive_index_at_589_nm_by_polarisation": {"perpendicular to the ab plane": 2.06, "along b": 2.07, "along a": 2.08}, "birefringence_at_long_wavelengths": 0.019, "birefringence_at_589_nm": 0.022, "abbe_number": 31, "onset_of_direct_absorption_at_1_per_μm_eV": 5.31, "onset_above_band_gap_eV": 0.13, "onset_of_direct_absorption_at_10_per_μm_eV": 5.47, "direct_absorption_at_589_nm_per_μm": 0, "efficiency_of_an_ideal_solar_cell_0.5_μm_thick_by_direct_absorption_percent": 0.0}, "measured": ["Measured on KNd(WO4)2 (C2/c): refractive index 1.857 (at 589 nm)."], "structure": {"cell": {"a": 10.217, "b": 10.813, "c": 7.51, "beta": 126.16}, "sites": [["K", "4i", 0.1885, 0, 0.5253], ["Nd", "4g", 0, 0.1957, 0], ["W", "4h", 0, 0.3352, 0.5], ["W", "4i", 0.2996, 0, 0.0558], ["O", "4i", 0.0768, 0, 0.896], ["O", "4i", 0.4846, 0, 0.6584], ["O", "8j", 0.0453, 0.2359, 0.3553], ["O", "8j", 0.1695, 0.373, 0.0659], ["O", "8j", 0.2185, 0.3742, 0.736]], "relaxed_in": "r²SCAN", "starting_structure": "a measured one from the Crystallography Open Database"}, "ground_state": {"method": "r²SCAN", "program": "our DFT code", "energy_above_hull_meV_per_atom": 0, "magnetic_order_without_4f_moments": "none"}, "notes_on_the_results": {"notes": ["Every transition is moved up by 1.08 eV, which makes the least direct gap 5.19 eV, as in HSE06. That is also its band gap, to within 0.02 eV.", "The transition across r²SCAN's least direct gap, at a point near k = (0, 0.46, 0), is weak: its Kane energy 2|p|²/m is 0.05 eV, as a mean over polarisations. The first transition at that point whose mean Kane energy is 1 eV or more lies 0.71 eV higher.", "Some polarisation reaches 1 per μm at 5.25 eV, and at 5.38 eV all of them do, a spread of 0.13 eV. The first polarisation lies perpendicular to the bc plane and the last at 21° from c, 68° apart.", "Up to 12 eV, the mean ε₂, smoothed, has peaks of 7.6 at 6.7 eV and 5.0 at 11.1 eV.", "Spin–orbit coupling, which is left out, narrows the least direct gap by an estimated 0.07 eV, and may move the onsets by as much."], "on_the_method": {"known_error": "We have no test with 4f electrons held in the core, and in our tests on 54 other crystals with direct gaps over 1.2 eV, it missed the refractive index measured below the gap by 3% on average."}}, "run_times": {"this_property": ["Our DFT code, HSE06 single point with band energies (24 atoms, 16 k-points, bands at 7 k-points): 2.0 min on 16 vCPUs (AMD EPYC).", "Our DFT code, r²SCAN single point with independent-particle optics, 2 runs (24 atoms, 60 k-points): 48 s (1 k-point for the optics, 72 empty bands) and 14 min (102 empty bands) on 4 vCPUs (AMD EPYC).", "Together these used 91 vCPU-minutes."]}}